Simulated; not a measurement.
{"formula": "PdSb2O6", "space_group": "P-31m", "property": "relaxed structure and formation energy", "method": {"name": "r²SCAN", "program": "dft", "known_error": "On oxides and halides in our tests, it missed measured formation enthalpies by 0.07 eV per atom and volumes by 1% on average. Its competing phases and elements may have used any of our builds. Put on one zero, their energies agreed within 0.13 meV per atom in nine of ten, but about one magnetic run in fifty ended in another state."}, "notes": ["A learned potential took the relaxation's first steps, and DFT finished it. No distortion of lower symmetry was looked for, except any that an order of spins or orbitals brings, so the crystal may be unstable against one.", "The values with spin–orbit coupling rest on a further run, with no atom moved and the spins started along c. All the others leave it out.", "The hull is built from a list of measured and predicted phases of these elements, in the same method. Most of those were relaxed by a learned potential and then loosely by DFT, which in a few left the potential's cell as it was.", "In our tests the cohesive energies of 22 transition metals missed by 0.4 eV per atom on average, and a compound carries its elements' errors in proportion.", "The formation energy is relative to fcc Pd (ferromagnetic in r²SCAN, unlike the real metal; the moments lower that metal by about 10 meV per Pd atom), rhombohedral Sb and O₂ molecules.", "Its gap is called direct or indirect in the zone of the magnetic cell, which is twice as large as the crystal's primitive cell and folds its bands.", "r²SCAN can choose the wrong magnetic order, or give one to a crystal that really has none."], "caution": "Some of these results are doubtful; see the notes after them.", "structure": {"cell": {"a": 5.254, "c": 4.631}, "sites": [["Pd", "1a", 0, 0, 0], ["Sb", "2d", "1/3", "2/3", 0.5], ["O", "6k", 0.3616, 0, 0.2691]], "relaxed_in": "r²SCAN", "before_relaxation": {"source": "a calculated one, made by putting other elements into a structure from the Materials Project or the Crystallography Open Database and relaxing it with the learned potential PET-OMat", "space_group": "P-31m", "cell": {"a": 5.316, "c": 4.74}, "sites": [["Pd", "1a", 0, 0, 0], ["Sb", "2d", "1/3", "2/3", 0.5], ["O", "6k", 0.3599, 0, 0.2701]]}}, "values": {"formation_energy_eV_per_atom": -1.219, "energy_above_hull_meV_per_atom": 15, "cohesive_energy_eV_per_atom": 4.13, "band_gap_eV": 1.86, "gap_is_direct": false, "least_direct_gap_eV": 1.92, "density_g_per_cm3": 6.69, "volume_Å3_per_atom": 12.3, "magnetic_order": "antiferromagnetic", "kind_of_order_is_decided_in_this_method": true, "net_moment_μB_per_formula_unit": 0.0, "formation_energy_with_spin_orbit_eV_per_atom": -1.21, "band_gap_with_spin_orbit_eV": 1.82, "dimensions_of_bonding": 3, "is_polar": false, "nearest_neighbours_Å": {"Sb–O": 1.99, "Pd–O": 2.27}, "neighbours": {"Pd": "6 O at 2.27 Å [PdO₆ octahedron]", "Sb": "6 O at 1.99 Å [SbO₆ octahedron, angles 81 to 94°]", "O": "2 Sb at 1.99 Å (99° apart) and 1 Pd at 2.27 Å"}, "shortest_distances_of_other_pairs_Å": {"Sb–Sb": 3.03, "Pd–Sb": 3.82}, "lowest_mixture_of_other_formulas": [{"formula": "Sb2O5", "space_group": "C2/c", "share_of_atoms": 0.778, "formation_energy_eV_per_atom": -1.415}, {"formula": "PdO", "space_group": "P4_2/mmc", "share_of_atoms": 0.222, "formation_energy_eV_per_atom": -0.586, "structure_is_from": "the Materials Project"}], "energy_above_that_mixture_meV_per_atom": 12}, "notes_on_the_results": {"notes": ["Through its 6 O, Pd shares corners with 12 Sb. Through its 6 O, Sb shares edges with 3 Sb, and corners with 6 Pd.", "The crystal lies 15 meV per atom above another structure of this formula, one built by analogy with a form of NiSb₂O₆, in space group P4_2/mnm. That structure has a formation energy of −1.233 eV per atom and 12.0 Å³ per atom, and is listed with 18 atoms in its primitive cell. On its own mesh of k-points, that structure's gap is 0.1 eV in r²SCAN (a full calculation may find another magnetic order, and a gap that differs by about 1 eV).", "The relaxed crystal is itself among the listed phases, one built by analogy with a form of PdAs₂O₆.", "Without a U, the gap in r²SCAN of a compound with moments on an open d shell can be several times too narrow."]}, "run_times": {"relaxation_and_ground_state": ["The learned potential PET-MAD, first guess at the structure, which DFT may not use (9 atoms): 17 s on 4 vCPUs (AMD EPYC).", "r²SCAN single point, 10 runs: from 7 s (9 atoms, 96 k-points, spin-polarised) to 19 s (18 atoms, 196 k-points, spin-polarised) on 4 vCPUs, summing to 1.9 min.", "r²SCAN single point (36 atoms, 48 k-points, spin-polarised, light settings): 12 s on 16 vCPUs (AMD EPYC).", "r²SCAN relaxation (9 atoms, 96 k-points, spin-polarised, 6 steps): 7 s on 4 vCPUs (AMD EPYC).", "r²SCAN single point with band energies, 3 runs (18 atoms, spin-polarised): from 6 s (48 k-points, bands at 12 k-points) to 46 s (196 k-points, bands at 54 k-points) on 4 vCPUs, summing to 79 s.", "r²SCAN single point with band energies (18 atoms, 196 k-points, bands at 74 k-points, spin-polarised): 18 s on 16 vCPUs (AMD EPYC).", "r²SCAN+SOC single point with band energies (18 atoms, 48 k-points, bands at 12 k-points): 43 s on 16 vCPUs (AMD EPYC).", "Together these used 34 vCPU-minutes."]}}